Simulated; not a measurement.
{"formula": "SmTeI", "space_group": "Pmmn", "property": "band gap", "method": {"name": "HSE06, without phonons or spin–orbit coupling, but for the values that name the coupling", "program": "our DFT code", "known_error": "In our tests on six semiconductors with 4f electrons in the core, HSE06's gap was narrower than the measured one, mostly an edge of absorption, by 0.35 eV on average and by up to 0.6."}, "notes": ["HSE06's band edges were sought on its k-mesh, at points where the ground state's bands lie at or near their edges, and where its own levels pointed to a narrower gap. So a place that symmetry doesn't fix is usually taken from those bands, and is only rough.", "Real 4f levels can lie within the gap, and absorb light below it.", "Coordinates of k are in the reciprocal axes of the conventional cell.", "The remaining notes are on the crystal's structure and ground state.", "Sm is calculated as trivalent, with its 4f electrons held in the core, so their moment and levels are left out. Its PAW file is pslibrary's, regenerated with an added f projector that was set by agreement with VASP.", "Sm's empty 4f level may really lie below the conduction band, and narrow the gap.", "The ground state's values with spin–orbit coupling are our DFT code's without it, plus the changes that VASP finds in r²SCAN, since our DFT code can't add it with our PAW files that hold 4f electrons in the core."], "caution": "The crystal's structure or ground state is in some doubt; see the notes after the results.", "structure": {"origin_choice": 2, "cell": {"a": 4.417, "b": 6.194, "c": 8.697}, "sites": [["Sm", "2a", 0.25, 0.25, 0.1378], ["Te", "2b", 0.25, 0.75, 0.1175], ["I", "2b", 0.25, 0.75, 0.6141]], "relaxed_in": "r²SCAN+rVV10", "starting_structure": "a calculated one from the Alexandria database"}, "values": {"band_gap_eV": 2.05, "gap_type": "indirect", "valence_top_at": "Γ", "conduction_bottom_at": "near k = (0.48, 0, 0)", "least_direct_gap_eV": 2.09, "least_direct_gap_at": "Γ", "band_gap_with_spin_orbit_eV": 1.78, "least_direct_gap_with_spin_orbit_eV": 1.82}, "ground_state": {"method": "r²SCAN+rVV10", "program": "our DFT code", "energy_above_hull_meV_per_atom": 25, "band_gap_eV": 1.69, "band_gap_with_spin_orbit_eV": 1.42, "magnetic_order_without_4f_moments": "none"}, "notes_on_the_results": {"notes": ["The gap with spin–orbit coupling is HSE06's, less the 0.27 eV that the coupling takes from the gap in VASP's r²SCAN on this structure. That is only an estimate, and may be too wide, since VASP's band edges weren't searched for. The least direct gap with it is estimated in the same way. The coupling can't be added in our DFT code, since our PAW files with 4f electrons in the core are only scalar-relativistic.", "The remaining notes are on the crystal's structure and ground state.", "Learned potentials relaxed some other structures of this formula and put them higher, and DFT didn't calculate them, so one may still be lower.", "The ground state's band edges weren't searched for again with spin–orbit coupling, so its gap with that may be too wide."]}, "run_times": {"this_property": ["Our DFT code, HSE06 single point with band energies (6 atoms, 54 k-points, bands at 5 k-points): 55 s on 16 vCPUs (AMD EPYC)."]}}